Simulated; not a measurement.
{"formula": "Cs3Ta(O2)4", "space_group": "I-42m", "property": "Seebeck coefficient against doping and temperature", "of": {"carriers": "holes"}, "method": {"name": "Boltzmann equation at a constant relaxation time, on r²SCAN's bands with spin–orbit coupling", "program": "The DFT code and BoltzTraP2 26.3.1", "known_error": "In our only tests with gaps over 1 eV in r²SCAN, on three oxides and TiCoSb, whose gaps reach 2.2 eV, it fell short of all 14 measured coefficients, typically by a third."}, "notes": ["BoltzTraP2 interpolated the bands from 79 k-points that symmetry leaves distinct, and misses further points near the edges by about 1 meV.", "Each mass is that of one parabolic band with as many holes and the same conductivity or Seebeck coefficient.", "While one sign of carrier conducts, the coefficient depends on how the relaxation time changes with energy, and not on its length. The second set of values has scattering in proportion to the density of states, which in doped crystals missed measurements by more, nearly always falling short, and sometimes had the wrong sign.", "Doping only moves the Fermi level in the static crystal's bands, which is crude at 10²¹ per cm³. Phonon drag and polarons are left out, and whether the crystal can be so doped or so heated isn't calculated.", "The remaining notes are on the crystal's structure and ground state.", "In a wide-gap oxide of Ti, V, Nb, Ta, Mo or W, the gap in r²SCAN is typically 0 to 15% below the measured edge of absorption, by our tests."], "caution": "Some of these results are doubtful; see the notes after them.", "structure": {"cell": {"a": 7.435, "c": 8.292}, "sites": [["Cs", "2a", 0, 0, 0], ["Cs", "4d", 0, 0.5, 0.25], ["Ta", "2b", 0, 0, 0.5], ["O", "8i", 0.1294, 0.1294, 0.3227], ["O", "8i", 0.1953, 0.1953, 0.4821]], "relaxed_in": "r²SCAN", "starting_structure": "a calculated one from the Materials Project"}, "values": {"net_doping_per_cm3": [1e+18, 1e+19, 1e+20, 1e+21], "seebeck_coefficient_microvolt_per_K": {"300 K": [762, 564, 366, 170], "600 K": [824, 626, 427, 229], "900 K": [855, 657, 458, 260]}, "seebeck_coefficient_with_scattering_by_density_of_states_microvolt_per_K": {"300 K": [727, 528, 330, 132], "600 K": [797, 598, 400, 202], "900 K": [835, 637, 438, 240]}, "seebeck_coefficient_by_axis_microvolt_per_K": {"a": {"300 K": [762, 563, 365, 170], "600 K": [823, 624, 426, 228], "900 K": [854, 655, 457, 258]}, "c": {"300 K": [846, 648, 451, 258], "600 K": [914, 715, 517, 319], "900 K": [938, 740, 542, 343]}}, "conductivity_over_relaxation_time_1e18_per_ohm_m_s": {"300 K": [0.0029, 0.029, 0.29, 2.5], "600 K": [0.0015, 0.015, 0.15, 1.4], "900 K": [0.00099, 0.0099, 0.098, 0.93]}, "conductivity_over_relaxation_time_by_axis_1e18_per_ohm_m_s": {"a": {"300 K": [0.0043, 0.043, 0.43, 3.7], "600 K": [0.0022, 0.022, 0.22, 2.0], "900 K": [0.0015, 0.015, 0.14, 1.4]}, "c": {"300 K": [5.3e-05, 0.00053, 0.0053, 0.055], "600 K": [5.5e-05, 0.00055, 0.0055, 0.055], "900 K": [5.5e-05, 0.00055, 0.0055, 0.055]}}, "fermi_level_below_the_valence_band_top_eV": {"300 K": [-0.18, -0.12, -0.06, 0.0], "600 K": [-0.42, -0.3, -0.18, -0.06], "900 K": [-0.68, -0.5, -0.32, -0.13]}, "conductivity_mass_in_electron_masses": {"300 K": [9.7, 9.7, 9.8, 11], "600 K": [19, 19, 19, 21], "900 K": [29, 29, 29, 30]}, "seebeck_mass_in_electron_masses": {"300 K": [8.0, 8.0, 7.9, 7.4], "600 K": [6.5, 6.5, 6.4, 6.1], "900 K": [5.5, 5.5, 5.5, 5.3]}, "highest_power_factor_over_relaxation_time_1e10_W_per_m_K2_s": {"300 K": 7.3, "600 K": 7.1, "900 K": 6.2}, "doping_at_that_power_factor_per_cm3": {"300 K": 8e+20, "600 K": 1e+21, "900 K": 1e+21}, "seebeck_coefficient_at_that_power_factor_microvolt_per_K": {"300 K": 189, "600 K": 229, "900 K": 260}, "gap_of_these_bands_eV": 3.9}, "ground_state": {"method": "r²SCAN", "program": "dft", "energy_above_hull_meV_per_atom": 102, "magnetic_order": "none"}, "notes_on_the_results": {"notes": ["The holes are so heavy that they may hop rather than move in bands, which the calculation assumes.", "The bands have a gap of 3.90 eV, against a gap of 3.90 eV without spin–orbit coupling.", "Within 0.3 eV of their top, the valence bands have maxima at the zone-boundary point k = (0.5, 0.5, 0.5) (one valley), at the zone-boundary point k = (0.5, 0.5, 0.5) (one valley, in one spin–orbit branch, 0.08 eV lower), at the zone-boundary point k = (0.5, 0.5, 0) (one valley, in one spin–orbit branch, 0.08 eV lower) and at the zone-boundary point k = (0, 0, 1) (one valley, 0.18 eV lower). Here k is in the reciprocal axes of the conventional cell. Valleys with a barrier of under 15 meV between them count as one. Where the coupling parts the spins, a valley that is named for a point may lie beside it.", "The values without an axis are for grains of all orientations side by side. It can conduct under 5% as well along c as it does at best, so the coefficient there is of little use.", "The highest power factor is sought among the dopings of 10¹⁷ to 10²¹ per cm³ that give the coefficient the carriers' own sign, and leave the Fermi level within 0.5 eV of the gap. At 600 and 900 K it is still rising at one of those limits."]}, "run_times": {"this_property": ["r²SCAN+SOC single point with band energies, 3 runs (12 atoms, 45 k-points): from 10 s (bands at 10 k-points) to 34 s (bands at 82 k-points) on 16 vCPUs (Intel Xeon), summing to 76 s.", "BoltzTraP2, band interpolation and Boltzmann transport (12 atoms, 18 bands, 79 irreducible k-points): 9 s on 4 vCPUs (AMD EPYC).", "BoltzTraP2, band interpolation and search for valleys (12 atoms, 18 bands, 79 irreducible k-points): 3 s on 4 vCPUs (AMD EPYC).", "Together these used 21 vCPU-minutes."]}}